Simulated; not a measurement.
{"formula": "Ba3CaRu2O9", "space_group": "P-3m1", "property": "magnetic ground state among collinear orders", "method": {"name": "r²SCAN", "program": "dft", "known_error": "On insulators without a U in our tests, it told rightly whether a magnet has a net moment or is an antiferromagnet in 124 of 135, missed measured ordered moments by 0.4 μB on average, and gave an order to 9 of 22 that really have none."}, "notes": ["The moments are spins alone, and a site's is that within a sphere whose radius is about 0.4 of its atom's shortest bond. That holds only a third to three quarters of a 4d or 5d ion's spin.", "A label such as O2 counts that element's sites, in the structure's order."], "caution": "Some of these results are doubtful; see the notes after them.", "structure": {"cell": {"a": 5.813, "c": 7.162}, "sites": [["Ba", "1a", 0, 0, 0], ["Ba", "2d", "1/3", "2/3", 0.3287], ["Ca", "1b", 0, 0, 0.5], ["Ru", "2d", "1/3", "2/3", 0.8381], ["O", "3e", 0.5, 0, 0], ["O", "6i", 0.1793, 0.8207, 0.687]], "relaxed_in": "r²SCAN", "starting_structure": "a calculated one from the Materials Project"}, "values": {"magnetic_order": "antiferromagnetic", "kind_of_order_is_decided_in_this_method": true, "net_moment_μB_per_formula_unit": 0.0, "site_moments_μB": {"Ru": [1.41, -1.41], "O2": [0.15, -0.15]}, "list_of_orders": [{"order": "the ground state's order (spins opposed in all of the Ru–Ru pairs at 4.12 Å, none at 5.83 Å and all at 5.87 Å)", "energy_meV_per_magnetic_atom": -126}, {"order": "spins opposed in all of the Ru–Ru pairs at 4.12 Å, none at 5.83 Å and none at 5.87 Å", "energy_meV_per_magnetic_atom": -109}, {"order": "spins opposed in 2/3 of the Ru–Ru pairs at 4.12 Å, 2/3 at 5.83 Å and 2/3 at 5.87 Å", "energy_meV_per_magnetic_atom": -102}, {"order": "spins opposed in 2/3 of the Ru–Ru pairs at 4.12 Å, 2/3 at 5.83 Å and 1/3 at 5.87 Å", "energy_meV_per_magnetic_atom": -96}, {"order": "parallel spins", "energy_meV_per_magnetic_atom": 0}]}, "ground_state": {"method": "r²SCAN", "program": "dft", "energy_above_hull_meV_per_atom": 0}, "notes_on_the_results": {"notes": ["By their coarse meshes of k-points, the list's energies can be several meV off.", "Spins are opposed in all of the Ru–Ru pairs at 4.08 Å and in none at 5.81 Å. The spins form alternating (001) layers, 2.3 to 4.8 Å apart. The pairs that O bridges at over 140° are Ru–O–Ru at 4.08 Å (180°), all opposed.", "This is the lowest state found from nine collinear starts. The list's distances and energies, per Ru, are from rougher runs with fewer k-points, on the structure relaxed from parallel spins. With the two compared states relaxed and with the full k-points, this state lies 135 meV per Ru below parallel spins. The list leaves out further states, from −67 up.", "Without a U, the gap in r²SCAN of a compound with moments on an open d shell can be several times too narrow.", "The ground state leaves out spin–orbit coupling, which is strong on Ru, and can change or remove the moments, and with them the order and any gap."]}}